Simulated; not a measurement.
{"case": "Cl as an interstitial at the interface of PtSi(110) on Si₀.₅Ge₀.₅(111)", "method": "The results below are calculated by density functional theory, and not measured. Each follows the name of its functional. The learned potential PET-MAD relaxed 250 starting structures. From its lowest, the roomiest holes and displacements of the best, r²SCAN in our DFT code (PAW, 500 eV, Gaussian smearing of 0.1 eV) relaxed 27 to 0.02 eV/Å on a shifted 3×2 k-mesh, and gave the listed sites' values on 6×4. The slab has a dipole correction. Its two ends are held, at the distance that PET-MAD's relaxation or else the clean cell gave, unless r²SCAN's stress across it was over 0.3 GPa and so reset that. HSE06, also in our DFT code, ran on the whole cell at r²SCAN's structures. Its value is its difference from r²SCAN on 3×2, added to r²SCAN's. Taking that on 2×1 instead moves the energies and shifts that are given by up to 0.06 eV. For 2 of HSE06's sites our DFT code warned that a state with a gap or unpaired electrons might lie lower, which wasn't pursued. Band edges are the bulk crystal's in the same functional, placed in the cell by the potential at its atoms. For the lower density, only each region's lowest site, and any undistorted rival of a distorted one, were relaxed again by r²SCAN in a wider cell, with spin where they had it and values on 3×3. The meshes leave a change of under about 0.03 eV between the densities unresolved. A site has spin only where a moment is given. Nothing has spin–orbit coupling.", "check_against_measurements": "This method failed its check against measurements: r²SCAN missed 14 segregation and partition energies at silicides and germanides by 0.46 eV (root mean square), against 0.28 eV for guessing zero, though nearly all of those rest on one study each and about half weren't at equilibrium. Its shifts at the lowest site missed 22 measured changes in the effective barrier, mostly at unknown densities of dopant, by 0.26 eV, against 0.29 eV for guessing no change, and had the right sign for only 11 of the 15 that were 0.1 eV or more. No measurement tested the segregation energy from the semiconductor's interior, which site is lowest, the barriers themselves, or any value in HSE06 or at the lower density.", "numerical_checks": "In 24 cases at contacts, r²SCAN single points in VASP came within 0.08 eV of our DFT code's for one segregation energy each and any shift, and a finer k-mesh moved those by up to 0.04 eV. A longer search found no lower site for that energy but for a form of Se in Si that only a dense sheet can take. A slab thinner by a fifth moved four dopants' energies at one contact by up to 0.07 eV from the semiconductor's interior and 0.13 eV from the metal's.", "limits": "This is one ordered interface at 0 K, with one dopant atom in each cell. It has no steps, dislocations, vacancies, clusters or second phases, which can dominate a real sample, and nothing tests whether so much of the dopant would dissolve.", "interface": "Calculated figures here are r²SCAN's, unless another method is named. PtSi (MnP type, space group Pnma, with a = 5.61, b = 3.61 and c = 5.95 Å before straining) is laid with its (110) face on Si₀.₅Ge₀.₅(111), and its [0 0 1] direction along the semiconductor's [0 1 −1]. The semiconductor has r²SCAN's own lattice, and the contact is strained to fit it, by −1.0% along that direction and +1.8% across it. This orientation was picked because it fits a small cell, and needn't be the one in which a real film grows. The SiGe is an ordered stand-in for the random alloy, in which every atom has two Si and two Ge neighbours. The Si₀.₅Ge₀.₅ ends in a plane of 3 Ge and 3 Si. The next plane has 3 Si, and the one over it 2 Pt and 1 Si. At the interface, 3 Si lie off the contact's own sites, and are counted with it. The bonds from the semiconductor to the contact, up to 1.2 times the sum of the covalent radii, are 2 Ge–Si of 2.42 to 2.43 Å, 2 Si–Si of 2.32 to 2.33 Å, 1 Si–Pt of 2.40 Å and 1 Ge–Pt of 2.54 Å. The slab has 30 Å of the semiconductor under 16 Å of the contact. The contact's far face is held on the strained crystal's sites, and is bare. Hydrogen closes every bond of the semiconductor's far face. In r²SCAN the Fermi level lies in or close to the valence band, so carriers bend the bands, by 0.10 eV between a depth of 8 Å and where the barrier is read. The learned potential PET-MAD searched over where each crystal ends and how the two lie, with single atoms of Pt and Si added or removed, and r²SCAN relaxed 10 of its lowest structures. The lowest of those was taken. Short anneals with that potential then found no lower arrangement of the same atoms. The search may have missed a lower structure, and kept only abrupt ones, so any mixing or further reaction of the two crystals is left out. The structure wasn't compared with a measured one.", "definitions": "The segregation energy is that of the cell with Cl on the lowest site found at the interface, less that with it on the lowest found in one side's interior, both as an interstitial. It is negative where the dopant prefers the interface, which reaches from about 3.2 Å under the boundary to 3.7 Å over it. The boundary is the height at which Si₀.₅Ge₀.₅, below, meets PtSi. The energies in sites count from that lowest site at the interface. Every cell is neutral and has one dopant, so in an interior too the dopants form a sheet. Its carriers can pass to the other side, 1 to 2 nm away, so that reference isn't a bulk crystal's at a set Fermi level. The shift is the doped cell's barrier for electrons less the clean cell's, from the electrostatic potential at the deep atoms of each side, so that it includes any band bending in the first 1 to 2 nm. The barrier for holes changes by as much the other way. A barrier lies between the Fermi level and a band edge of bulk Si₀.₅Ge₀.₅, and is negative where the Fermi level is in that band. It wasn't tried in place of Si, Ge or Pt, where it may lie lower.", "warnings": ["Some of these results are doubtful; see the notes after them."], "dopant_density_in_1e14_per_cm2": 1.25, "segregation_energy_eV": {"from the interior of Si₀.₅Ge₀.₅": {"r2SCAN": -2.64, "HSE06": -2.61}, "from the interior of PtSi": {"r2SCAN": -4.86, "HSE06": -5.19}}, "electron_barrier_shift_eV": {"r2SCAN": -0.02, "HSE06": -0.12}, "lowest_site_at_the_interface": {"relaxed_in": "r2SCAN", "place": "the interface", "sort": "as an interstitial", "height_over_the_boundary_A": 0.9, "neighbours": "1 Si at 2.11 Å", "largest_move_of_another_atom_A": 2.0}, "partition_energy_eV": {"inside PtSi less inside Si₀.₅Ge₀.₅": {"r2SCAN": 2.23, "HSE06": 2.58}}, "barriers_eV": {"r2SCAN": {"clean": {"for electrons": 0.67, "for holes": -0.08}, "doped": {"for electrons": 0.65, "for holes": -0.06}}, "HSE06": {"clean": {"for electrons": 0.99, "for holes": -0.07}, "doped": {"for electrons": 0.87, "for holes": 0.05}}}, "at_a_lower_density_in_r2SCAN": {"dopant_density_in_1e14_per_cm2": 0.63, "segregation_energy_eV": {"from the interior of Si₀.₅Ge₀.₅": -2.4, "from the interior of PtSi": -4.94}, "electron_barrier_shift_eV": 0.0, "neighbours_at_the_interface": "2 Si at 2.19 to 2.33 Å"}, "sites": [{"relaxed_in": "r2SCAN", "place": "the interior of Si₀.₅Ge₀.₅", "sort": "as an interstitial", "height_over_the_boundary_A": -15.9, "neighbours": "2 Si at 2.16 to 2.17 Å", "largest_move_of_another_atom_A": 0.7, "counts_as_the_interface": false, "energy_eV": {"r2SCAN": 2.64, "HSE06": 2.61}, "raises_the_upper_ends_levels_against_the_lowers_by_eV": {"r2SCAN": 0.78}}, {"relaxed_in": "r2SCAN", "place": "the interior of Si₀.₅Ge₀.₅", "sort": "as an interstitial", "height_over_the_boundary_A": -15.9, "neighbours": "2 Si at 2.16 to 2.17 Å", "largest_move_of_another_atom_A": 0.7, "counts_as_the_interface": false, "energy_eV": {"r2SCAN": 2.64}, "raises_the_upper_ends_levels_against_the_lowers_by_eV": {"r2SCAN": 0.78}}, {"relaxed_in": "r2SCAN", "place": "the interface", "sort": "as an interstitial", "height_over_the_boundary_A": 0.5, "neighbours": "1 Si at 2.21 Å and 1 Ge at 2.33 Å", "largest_move_of_another_atom_A": 0.6, "counts_as_the_interface": true, "energy_eV": {"r2SCAN": 0.62}, "electron_barrier_shift_eV": {"r2SCAN": -0.03}}, {"relaxed_in": "r2SCAN", "place": "the interface", "sort": "as an interstitial", "height_over_the_boundary_A": 0.8, "neighbours": "2 Pt at 2.52 to 2.56 Å", "counts_as_the_interface": true, "energy_eV": {"r2SCAN": 0.68}, "electron_barrier_shift_eV": {"r2SCAN": 0.01}}, {"relaxed_in": "r2SCAN", "place": "the interface", "sort": "as an interstitial", "height_over_the_boundary_A": 0.9, "neighbours": "1 Si at 2.11 Å", "largest_move_of_another_atom_A": 2.0, "counts_as_the_interface": true, "energy_eV": {"r2SCAN": 0.0, "HSE06": 0.0}, "electron_barrier_shift_eV": {"r2SCAN": -0.02, "HSE06": -0.12}}, {"relaxed_in": "r2SCAN", "place": "the interface", "sort": "as an interstitial", "height_over_the_boundary_A": 1.3, "neighbours": "2 Si at 2.23 to 2.29 Å", "largest_move_of_another_atom_A": 0.6, "counts_as_the_interface": true, "energy_eV": {"r2SCAN": 1.1}, "electron_barrier_shift_eV": {"r2SCAN": -0.02}}, {"relaxed_in": "r2SCAN", "place": "the interior of PtSi", "sort": "as an interstitial", "height_over_the_boundary_A": 7.5, "neighbours": "1 Si at 2.11 Å and 2 Pt at 2.57 to 2.60 Å", "largest_move_of_another_atom_A": 2.2, "counts_as_the_interface": false, "energy_eV": {"r2SCAN": 4.86, "HSE06": 5.19}}], "change_in_an_electrons_potential_energy": {"about": "In r²SCAN, with the dopant on that lowest site: the median over the other atoms in slices of 4 Å, against the deep atoms of Si₀.₅Ge₀.₅.", "height_over_the_boundary_A": [-30, -26, -22, -18, -14, -10, -6, -2, 2, 6, 10, 14, 16], "eV": [0.0, 0.0, 0.0, 0.0, -0.01, -0.03, -0.07, -0.18, -0.21, 0.01, 0.02, 0.02, 0.01]}, "structures": {"about": "Cartesian positions in Å, both relaxed in r²SCAN. The doped one has the lowest site at the interface, and began from PET-MAD's relaxed structure. Atoms count from 1.", "cell": [[0.0, 6.7959, 0.0], [-11.7709, 0.0, 0.0], [0.0, 0.0, 61.7475]], "boundary_z": 38.76, "held_atoms": [1, 2, 3, 4, 13, 14, 15, 16, 25, 26, 27, 28, 37, 38, 39, 40, 41, 42, 176, 177, 178, 179, 180, 181, 182, 206, 207, 208, 209, 210, 211, 212], "clean": ["Si -7.854 4.576 8.062", "Ge -5.893 3.409 8.769", "Ge -5.893 1.084 8.037", "Si -7.854 6.786 8.863", "Si -7.854 0.024 11.219", "Ge -5.892 5.671 11.993", "Ge -5.892 3.356 11.210", "Si -7.854 2.242 12.037", "Si -7.854 2.278 14.404", "Ge -5.892 1.140 15.196", "Ge -5.892 5.618 14.432", "Si -7.854 4.494 15.240", "Si -3.931 4.576 8.062", "Ge -1.969 3.409 8.769", "Ge -1.969 1.083 8.037", "Si -3.931 6.786 8.863", "Si -3.931 0.023 11.219", "Ge -1.969 5.671 11.993", "Ge -1.969 3.355 11.210", "Si -3.930 2.242 12.037", "Si -3.930 2.278 14.404", "Ge -1.968 1.140 15.195", "Ge -1.968 5.618 14.432", "Si -3.930 4.493 15.240", "Si -0.007 4.576 8.062", "Ge -9.816 3.409 8.769", "Ge -9.816 1.084 8.037", "Si -0.007 6.786 8.863", "Si -0.007 0.023 11.219", "Ge -9.816 5.671 11.993", "Ge -9.816 3.356 11.210", "Si -0.007 2.242 12.037", "Si -0.007 2.278 14.404", "Ge -9.816 1.140 15.196", "Ge -9.816 5.619 14.432", "Si -0.007 4.494 15.240", "H -7.854 4.641 6.569", "H -5.893 1.019 6.500", "H -3.931 4.641 6.569", "H -1.969 1.018 6.500", "H -0.007 4.641 6.569", "H -9.816 1.019 6.500", "Si -7.854 4.532 17.609", "Ge -5.892 3.398 18.405", "Ge -5.892 1.085 17.635", "Si -7.854 6.752 18.439", "Si -7.854 -0.005 20.809", "Ge -5.891 5.659 21.606", "Ge -5.892 3.343 20.844", "Si -7.854 2.213 21.645", "Si -7.854 2.254 24.016", "Ge -5.893 1.121 24.814", "Ge -5.891 5.604 24.044", "Si -7.854 4.477 24.842", "Si -7.853 4.523 27.211", "Ge -5.899 3.386 28.009", "Ge -5.894 1.068 27.252", "Si -7.849 6.736 28.068", "Si -7.845 -0.014 30.446", "Ge -5.898 5.631 31.263", "Ge -5.906 3.335 30.444", "Si -7.850 2.208 31.285", "Si -3.930 4.532 17.609", "Ge -1.968 3.398 18.405", "Ge -1.968 1.084 17.634", "Si -3.930 6.751 18.438", "Si -3.929 -0.006 20.808", "Ge -1.968 5.657 21.607", "Ge -1.968 3.342 20.843", "Si -3.930 2.211 21.644", "Si -3.929 2.250 24.014", "Ge -1.968 1.116 24.816", "Ge -1.967 5.600 24.045", "Si -3.930 4.470 24.843", "Si -3.931 4.507 27.212", "Ge -1.967 3.374 28.006", "Ge -1.969 1.056 27.255", "Si -3.938 6.723 28.051", "Si -3.944 6.757 30.421", "Ge -1.980 5.621 31.206", "Ge -1.966 3.311 30.440", "Si -3.949 2.193 31.212", "Si -0.006 4.532 17.608", "Ge -9.816 3.399 18.405", "Ge -9.816 1.085 17.635", "Si -0.007 6.751 18.438", "Si -0.007 -0.006 20.808", "Ge -9.816 5.660 21.607", "Ge -9.816 3.343 20.844", "Si -0.006 2.211 21.646", "Si -0.006 2.249 24.017", "Ge -9.814 1.121 24.821", "Ge -9.816 5.605 24.045", "Si -0.004 4.470 24.844", "Si -0.003 4.507 27.214", "Ge -9.806 3.387 28.016", "Ge -9.813 1.067 27.263", "Si -0.004 6.722 28.055", "Si -0.003 6.757 30.427", "Ge -9.801 5.650 31.246", "Ge -9.798 3.339 30.454", "Si -11.755 2.190 31.221", "Si -7.850 2.257 33.671", "Ge -5.890 1.097 34.445", "Ge -5.905 5.563 33.723", "Si -7.873 4.464 34.576", "Si -7.914 4.539 36.992", "Ge -5.956 3.350 37.745", "Ge -5.921 1.030 36.895", "Si -7.843 6.758 37.891", "Si -3.959 2.225 33.565", "Ge -1.970 1.114 34.252", "Ge -1.990 5.553 33.642", "Si -3.939 4.395 34.492", "Si -3.932 4.398 36.889", "Ge -1.902 3.322 37.628", "Ge -1.961 1.072 36.637", "Si -3.877 6.669 37.469", "Si -11.741 2.234 33.576", "Ge -9.799 1.128 34.488", "Ge -9.799 5.607 33.693", "Si -0.001 4.449 34.399", "Si -0.008 4.486 36.742", "Ge -9.905 3.436 37.810", "Ge -9.781 1.110 36.959", "Si -0.038 6.722 37.483", "Pt -7.755 0.448 40.244", "Pt -10.556 3.574 40.267", "Si -6.250 2.445 39.964", "Si -9.883 1.358 40.743", "Si -0.754 0.326 39.660", "Pt -11.280 6.346 41.619", "Pt -8.204 2.859 41.761", "Pt -7.699 5.222 43.199", "Pt -10.613 1.952 43.205", "Si -7.028 1.000 42.718", "Si -9.966 6.095 43.669", "Si -0.170 3.830 42.171", "Si -9.011 5.330 40.990", "Si -8.962 3.426 44.146", "Si -1.027 2.683 39.804", "Si -4.226 1.508 40.842", "Si -3.055 6.623 39.643", "Pt -5.420 6.186 41.921", "Pt -2.454 2.870 41.784", "Pt -1.792 5.309 43.193", "Pt -4.739 1.972 43.246", "Si -1.153 0.999 42.650", "Si -4.054 6.104 43.799", "Si -5.930 3.814 42.037", "Si -3.398 5.009 41.252", "Si -3.075 3.454 44.205", "Pt -11.274 4.296 44.752", "Pt -8.361 0.800 44.724", "Pt -7.684 3.235 46.229", "Pt -10.638 6.717 46.215", "Si -7.031 5.805 45.659", "Si -9.972 4.111 46.779", "Si -0.159 1.723 45.207", "Pt -11.282 2.304 47.784", "Pt -8.352 5.669 47.686", "Pt -7.688 1.251 49.242", "Pt -10.631 4.773 49.236", "Si -7.029 3.868 48.692", "Si -9.972 2.131 49.801", "Si -0.178 6.551 48.251", "Si -9.008 1.433 47.203", "Pt -11.297 0.341 50.817", "Pt -8.349 3.678 50.706", "Pt -7.732 6.082 52.184", "Pt -10.649 2.753 52.195", "Si -7.046 1.884 51.743", "Si -10.035 0.145 52.968", "Si -0.156 4.613 51.324", "Si -9.042 6.282 50.208", "Pt -11.305 5.133 53.736", "Pt -8.362 1.652 53.694", "Pt -7.699 4.046 55.206", "Pt -10.642 0.730 55.248", "Si -7.050 6.643 54.684", "Si -0.183 2.535 54.258", "Si -9.011 4.249 53.172", "Pt -5.366 4.285 44.810", "Pt -2.452 0.822 44.763", "Pt -1.763 3.233 46.230", "Pt -4.768 6.756 46.216", "Si -1.122 5.810 45.688", "Si -4.068 4.094 46.810", "Si -6.085 1.747 45.236", "Pt -5.401 2.305 47.809", "Pt -2.479 5.678 47.696", "Pt -1.798 1.253 49.238", "Pt -4.749 4.767 49.237", "Si -1.133 3.873 48.690", "Si -4.081 2.125 49.811", "Si -6.065 6.549 48.261", "Si -3.110 1.440 47.202", "Pt -5.411 0.345 50.816", "Pt -2.456 3.672 50.703", "Pt -1.849 6.078 52.180", "Pt -4.766 2.759 52.197", "Si -1.157 1.880 51.747", "Si -4.148 0.144 52.966", "Si -6.045 4.616 51.324", "Si -3.156 6.281 50.203", "Pt -5.419 5.133 53.736", "Pt -2.477 1.652 53.694", "Pt -1.814 4.046 55.206", "Pt -4.756 0.730 55.248", "Si -1.165 6.643 54.684", "Si -6.068 2.535 54.258", "Si -3.125 4.249 53.172"], "doped": ["Si -7.854 4.576 7.964", "Ge -5.893 3.409 8.671", "Ge -5.892 1.084 7.940", "Si -7.854 6.786 8.765", "Si -7.879 0.035 11.121", "Ge -5.921 5.683 11.895", "Ge -5.919 3.367 11.112", "Si -7.884 2.255 11.939", "Si -7.904 2.300 14.306", "Ge -5.945 1.163 15.097", "Ge -5.944 5.640 14.334", "Si -7.908 4.517 15.141", "Si -3.931 4.576 7.964", "Ge -1.969 3.409 8.671", "Ge -1.969 1.083 7.939", "Si -3.931 6.786 8.765", "Si -3.956 0.035 11.121", "Ge -1.997 5.683 11.895", "Ge -1.996 3.367 11.112", "Si -3.961 2.255 11.939", "Si -3.980 2.299 14.305", "Ge -2.022 1.163 15.097", "Ge -2.020 5.640 14.334", "Si -3.985 4.517 15.141", "Si -0.007 4.576 7.964", "Ge -9.816 3.409 8.671", "Ge -9.816 1.084 7.940", "Si -0.007 6.786 8.765", "Si -0.032 0.035 11.121", "Ge -9.844 5.683 11.895", "Ge -9.843 3.367 11.112", "Si -0.037 2.255 11.939", "Si -0.057 2.299 14.306", "Ge -9.869 1.163 15.097", "Ge -9.867 5.640 14.334", "Si -0.061 4.517 15.141", "H -7.854 4.641 6.471", "H -5.893 1.019 6.402", "H -3.931 4.641 6.471", "H -1.969 1.018 6.402", "H -0.007 4.641 6.471", "H -9.816 1.019 6.402", "Si -7.929 4.564 17.510", "Ge -5.970 3.432 18.306", "Ge -5.969 1.117 17.536", "Si -7.933 6.785 18.340", "Si -7.953 0.037 20.710", "Ge -5.995 5.701 21.508", "Ge -5.993 3.385 20.745", "Si -7.959 2.256 21.547", "Si -7.979 2.304 23.918", "Ge -6.019 1.173 24.714", "Ge -6.018 5.654 23.946", "Si -7.984 4.527 24.746", "Si -8.005 4.576 27.116", "Ge -6.044 3.445 27.904", "Ge -6.041 1.126 27.152", "Si -8.002 6.793 27.962", "Si -8.018 0.047 30.337", "Ge -6.061 5.696 31.144", "Ge -6.067 3.398 30.336", "Si -8.043 2.287 31.126", "Si -4.005 4.564 17.510", "Ge -2.046 3.432 18.306", "Ge -2.045 1.117 17.536", "Si -4.010 6.785 18.339", "Si -4.030 0.037 20.709", "Ge -2.071 5.702 21.505", "Ge -2.069 3.385 20.744", "Si -4.034 2.256 21.545", "Si -4.054 2.303 23.916", "Ge -2.095 1.172 24.716", "Ge -2.095 5.655 23.942", "Si -4.058 4.526 24.744", "Si -4.077 4.573 27.113", "Ge -2.117 3.442 27.910", "Ge -2.118 1.124 27.156", "Si -4.085 6.790 27.956", "Si -4.106 6.835 30.329", "Ge -2.153 5.698 31.133", "Ge -2.137 3.392 30.347", "Si -4.107 2.273 31.132", "Si -0.081 4.564 17.510", "Ge -9.893 3.432 18.306", "Ge -9.892 1.117 17.536", "Si -0.086 6.785 18.339", "Si -0.106 0.037 20.708", "Ge -9.918 5.703 21.507", "Ge -9.917 3.385 20.745", "Si -0.110 2.255 21.547", "Si -0.130 2.303 23.918", "Ge -9.942 1.173 24.722", "Ge -9.942 5.656 23.945", "Si -0.137 4.527 24.741", "Si -0.158 4.576 27.108", "Ge -9.974 3.449 27.911", "Ge -9.965 1.126 27.164", "Si -0.161 6.788 27.961", "Si -0.182 6.832 30.335", "Ge -9.983 5.719 31.137", "Ge -10.003 3.407 30.346", "Si -11.954 2.256 31.158", "Si -8.071 2.357 33.483", "Ge -6.118 1.204 34.201", "Ge -6.082 5.639 33.597", "Si -8.061 4.546 34.421", "Si -8.111 4.618 36.817", "Ge -6.181 3.410 37.575", "Ge -6.226 1.145 36.596", "Si -8.052 6.824 37.705", "Si -4.126 2.318 33.494", "Ge -2.191 1.168 34.298", "Ge -2.179 5.636 33.577", "Si -4.124 4.490 34.443", "Si -4.132 4.491 36.865", "Ge -2.062 3.381 37.609", "Ge -2.225 1.107 36.731", "Si -4.296 6.797 37.413", "Si -11.969 2.297 33.530", "Ge -9.984 1.213 34.354", "Ge -9.999 5.685 33.581", "Si -0.194 4.523 34.328", "Si -0.169 4.539 36.673", "Ge -10.050 3.518 37.723", "Ge -9.974 1.213 36.810", "Si -0.188 6.787 37.389", "Pt -7.611 0.319 40.080", "Pt -10.549 3.633 40.194", "Si -6.471 2.607 39.836", "Si -9.806 1.306 40.580", "Si -0.115 0.572 39.644", "Pt -11.183 6.252 41.742", "Pt -8.201 2.828 41.615", "Pt -7.644 5.138 43.226", "Pt -10.565 1.938 43.129", "Si -6.988 0.916 42.647", "Si -9.892 6.026 43.734", "Si -0.089 3.805 42.168", "Si -8.969 5.303 40.981", "Si -8.933 3.358 44.162", "Si -1.041 2.745 39.759", "Si -4.325 1.937 40.804", "Si -5.230 6.997 39.573", "Pt -5.366 5.970 41.741", "Pt -2.402 2.809 41.734", "Pt -1.759 5.226 43.228", "Pt -4.735 1.897 43.228", "Si -1.091 0.963 42.638", "Si -4.067 6.129 43.769", "Si -5.974 3.662 42.054", "Si -3.269 5.003 41.349", "Si -3.063 3.389 44.236", "Pt -11.233 4.228 44.792", "Pt -8.325 0.827 44.673", "Pt -7.644 3.212 46.250", "Pt -10.603 6.713 46.161", "Si -7.002 5.808 45.644", "Si -9.935 4.077 46.804", "Si -0.122 1.709 45.156", "Pt -11.250 2.271 47.812", "Pt -8.329 5.668 47.664", "Pt -7.661 1.235 49.235", "Pt -10.609 4.785 49.220", "Si -7.002 3.855 48.688", "Si -9.946 2.112 49.813", "Si -0.144 6.552 48.227", "Si -8.982 1.410 47.194", "Pt -11.273 0.331 50.838", "Pt -8.333 3.671 50.697", "Pt -7.720 6.073 52.188", "Pt -10.646 2.759 52.189", "Si -7.037 1.872 51.743", "Si -10.019 0.131 52.976", "Si -0.146 4.615 51.313", "Si -9.017 6.276 50.211", "Pt -11.305 5.133 53.736", "Pt -8.362 1.652 53.694", "Pt -7.699 4.046 55.206", "Pt -10.642 0.730 55.248", "Si -7.050 6.643 54.684", "Si -0.183 2.535 54.258", "Si -9.011 4.249 53.172", "Pt -5.330 4.259 44.813", "Pt -2.430 0.813 44.725", "Pt -1.731 3.191 46.254", "Pt -4.728 6.724 46.217", "Si -1.089 5.799 45.678", "Si -4.034 4.073 46.811", "Si -6.055 1.715 45.243", "Pt -5.365 2.280 47.803", "Pt -2.441 5.658 47.684", "Pt -1.770 1.226 49.249", "Pt -4.724 4.750 49.222", "Si -1.102 3.859 48.696", "Si -4.060 2.106 49.814", "Si -6.041 6.532 48.260", "Si -3.082 1.409 47.214", "Pt -5.395 0.332 50.826", "Pt -2.441 3.664 50.698", "Pt -1.838 6.073 52.184", "Pt -4.759 2.756 52.195", "Si -1.149 1.871 51.747", "Si -4.141 0.135 52.972", "Si -6.029 4.613 51.319", "Si -3.143 6.266 50.206", "Pt -5.419 5.133 53.736", "Pt -2.477 1.652 53.694", "Pt -1.814 4.046 55.206", "Pt -4.756 0.730 55.248", "Si -1.165 6.643 54.684", "Si -6.068 2.535 54.258", "Si -3.125 4.249 53.172", "Cl -2.341 5.858 39.655"]}, "notes_on_the_results": {"warnings": ["In r²SCAN the Fermi level of the clean and doped cells lies at or past a band edge of Si₀.₅Ge₀.₅. Carriers then limit the shift, which depends on the method's gap and the slab's thickness.", "In HSE06 the Fermi level of the clean cell lies at or past a band edge of Si₀.₅Ge₀.₅. Carriers then limit the shift, which depends on the method's gap and the slab's thickness.", "In r²SCAN the segregation energy from Si₀.₅Ge₀.₅ changes by +0.24 eV at the lower density, so the main value isn't a lone dopant's."]}, "run_times": ["r²SCAN relaxation in our DFT code, 44 runs (212 to 213 atoms): 423 to 1,799 s each on 16 vCPUs (AMD EPYC, Intel Xeon).", "search of the dopant's sites with the learned potential PET-MAD (212 atoms): 682 s on 16 vCPUs (Intel Xeon).", "r²SCAN relaxation in our DFT code, 7 runs (213 to 425 atoms): 515 to 2,292 s each on 32 vCPUs (AMD EPYC).", "r²SCAN single point in our DFT code, 8 runs (212 to 213 atoms): 334 to 506 s each on 32 vCPUs (AMD EPYC).", "r²SCAN single point in our DFT code, 10 runs (212 to 213 atoms): 79 to 482 s each on 16 vCPUs (AMD EPYC).", "HSE06 single point in our DFT code, 4 runs (212 to 213 atoms): 485 to 753 s each on 60 vCPUs (Intel Xeon).", "HSE06 single point in our DFT code, 4 runs (212 to 213 atoms): 119 to 175 s each on 32 vCPUs (AMD EPYC).", "r²SCAN single point in our DFT code, 4 runs (424 to 425 atoms): 284 to 661 s each on 60 vCPUs (AMD EPYC, Intel Xeon).", "run in our DFT code that needed a larger machine (425 atoms): 1,556 s on 32 vCPUs (AMD EPYC).", "r²SCAN relaxation in our DFT code (425 atoms): 983 s on 60 vCPUs (Intel Xeon).", "r²SCAN band edges of a bulk crystal in our DFT code, 2 runs (4 atoms): 8 to 9 s each on 16 vCPUs (AMD EPYC).", "HSE06 band edges of a bulk crystal in our DFT code (4 atoms): 20 s on 16 vCPUs (AMD EPYC)."]}